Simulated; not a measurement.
{"film": "amorphous In₂O₃", "guest": "Cr", "charge": "+3", "method": "Plane-wave PAW DFT in our DFT code, at Γ, in fixed periodic cells with one added atom of the guest. Many starts were proposed by a learned potential, and r²SCAN found every structure here, with a cutoff of 330 eV, coarse grids and a held total spin. Energies are single points at those structures, with a free spin and the program's search for lower electronic states, in r²SCAN, r²SCAN+rVV10 and PBEsol at 570 eV, and in HSE06 and DD-PBE0 at 510 eV. (The cutoffs are smooth, and the program's warnings quote their upper ends, 10% higher.) Another method may prefer another site, spin or path than r²SCAN's. DD-PBE0 is PBE0 with 1/ε∞ of exact exchange, here 0.23. A full shell with a wide gap was tested for a magnetic state only in r²SCAN. There is no spin–orbit coupling, and no thermal or zero-point term. A cell's highest filled and lowest empty Kohn–Sham levels are given where they lie at the guest, shifted for its images, which can put them outside the gap.", "cells": "The film is modelled by 6 periodic cells, with no surface, which were chosen from 8 for a low energy and a wide gap. First the learned potential PET-MAD-S 1.6 quenched them from the melt at a median rate of about 60 K/ps, with springs to keep hot anions from pairing. r²SCAN, in an earlier build of our DFT code, then aged each by keeping whichever of over 100 local disturbances lowered it, and r²SCAN+rVV10 relaxed it to zero stress. This record uses 1 of them. Cell 2 is left out, as its film partly crystallised during the searches.", "check_against_measurements": "This film and charge haven't been checked. In the method's main check, which it missed, singly charged ions' barriers in SiO₂ and As₂Se₃ were about a quarter too low. Six looser comparisons were from 56% too low to 31% too high, and four disputed or doubtful measurements were missed by factors of 2 to 9.", "known_errors": "Cells' barriers scatter by a median 21% of their mean. A missed chain leaves a barrier too high, and a missed site too low. Searched twice as hard from another seed, 11 barriers under 2.8 eV moved by a mean of 7% (37% at worst). Higher ones are usually too high: 11 moved by a mean of 12% (39% at worst), mostly downwards. The RPA, at r²SCAN's structures, differed from 113 full shells' barriers by a mean of 4%, and VASP's r²SCAN from 14 barriers by 1%. In cells four times as large, 9 barriers at charge +1 moved by a mean of 1.4%, and 3 other saddles weren't found again. Real films have rarer and deeper traps, and other defects, than a few small cells do.", "film_alone": {"atoms_in_a_cell": {"In": 42, "O": 63}, "density_g_per_cm3": 7.14, "r²SCAN_permittivity_at_Γ_as_a_median_of_three_cells": {"static": 15.25, "optical": 4.4}, "gap_at_Γ_eV": {"r²SCAN": 1.19, "r²SCAN+rVV10": 1.15, "PBEsol": 0.63, "HSE06": 2.13, "DD-PBE0": 2.67}}, "definitions": "A cell's barrier is the highest top on the lowest chain of hops found that takes the guest from its lowest site to a site at least 10 Å away, and counts from the lowest site. The search, in r²SCAN, pulled the guest from the low sites in many directions, ran elastic bands between some of them, converged the saddles that mattered, and relaxed to both sides of each. The other methods were run only at the first site and r²SCAN's one or two highest tops, so they can miss their own highest. It's that atom's own barrier, with no field and no other defect. The charge is the whole cell's, and the barrier has no correction for its images. The film's strain energy is that of its atoms as they stand, with the guest taken away, over the untouched film. Its lasting change compares the last site with the first, each emptied and relaxed. Two of the film's atoms count as bonded up to 0.33 Å over their covalent radii's sum, unless both are Si, Ge, B or P and they share two or more N, O or C neighbours. A bond is listed as broken or made only if their distance also changes by over 0.5 Å, and a metal's contacts with metals, Si or Ge aren't listed.", "mean_barrier_eV": {"r²SCAN": 2.3, "r²SCAN+rVV10": 2.35, "PBEsol": 2.89, "HSE06": 1.93, "DD-PBE0": 1.98}, "methods_spread_percent_of_r²SCAN's": 42, "rates": {"about": "log₁₀ of the rate a second of such a move, from each method's mean barrier, with an assumed prefactor of 10¹³ a second, no field, and the film and the charge unchanged. An error of 0.2 eV is 1.5 powers of ten at 400 °C.", "100 °C": {"r²SCAN": -18.1, "r²SCAN+rVV10": -18.7, "PBEsol": -26.0, "HSE06": -13.1, "DD-PBE0": -13.7, "r²SCAN's_slowest_and_fastest_cells": [-18.1, -18.1]}, "400 °C": {"r²SCAN": -4.2, "r²SCAN+rVV10": -4.6, "PBEsol": -8.6, "HSE06": -1.4, "DD-PBE0": -1.8, "r²SCAN's_slowest_and_fastest_cells": [-4.2, -4.2]}}, "by_cell": {"cell 1": {"search": "13 paths that a learned potential proposed, 363 pulls and 16 bands met 283 sites and 68 converged saddles, in 18,091 force calls, of which the last 557 gained little or nothing.", "barrier_eV": {"r²SCAN": 2.3, "r²SCAN+rVV10": 2.35, "PBEsol": 2.89, "HSE06": 1.93, "DD-PBE0": 1.98}, "r²SCAN": {"lowest_site": {"film's_bonds_changed": {"broken": {"In–O": 6}, "made": {"In–O": 4}}, "neighbours_Å": "O 1.78, O 1.92, O 1.92, O 1.94, O 2.04, O 2.06", "guest's_Bader_charge_e": 2.0, "cell's_moment_μB": 1.0, "guest's_Hirshfeld_moment_μB": 1.92, "film's_strain_energy_eV": 7.18, "atoms_within_3.6_Å_of_the_guest_xyz": "O 1.25 0.29 -1.23; O 1.03 -1.51 0.58; O -1.22 -1.03 -1.07; O 0.86 1.08 1.36; O -1.27 1.45 -0.69; O -1.37 -0.35 1.50; In 0.69 -0.75 2.50; In -0.59 0.47 -2.64; In -0.44 2.87 0.59; In -2.97 0.06 -0.16; In 2.93 -1.13 -0.47; In 0.34 -3.40 -0.20; O 1.49 3.15 -0.21"}, "highest_top": {"distance_from_the_lowest_site_Å": 4.4, "film's_bonds_changed_since_then": {"broken": {"In–O": 8}, "made": {"In–O": 7}}, "neighbours_Å": "O 1.75, O 1.75, O 1.80, O 1.94, O 2.52, O 2.59", "guest's_Bader_charge_e": 1.93, "cell's_moment_μB": 1.0, "guest's_Hirshfeld_moment_μB": 1.78, "film's_strain_energy_eV": 8.02, "atoms_within_3.6_Å_of_the_guest_xyz": "O -1.35 -0.32 -1.07; O 1.25 0.56 -1.09; O 0.88 -0.29 1.54; O -0.87 1.59 0.70; O 0.57 -2.41 -0.48; O -1.94 -0.96 1.41; In -0.14 -2.31 1.49; In -0.38 1.41 -2.41; In 2.91 0.26 0.31; In -2.86 0.64 0.18; In -0.09 1.42 2.68; In 0.57 -2.20 -2.56; O -0.28 -0.55 -3.39; O -2.08 2.36 -1.61"}, "hops": [{"top_eV": 2.06, "top_is": "the highest point of a pull or a band, as no saddle converged", "neighbours_at_the_top_Å": "O 1.77, O 1.80, O 1.94, O 2.03, O 2.15, O 2.28", "next_site_eV": 1.14, "neighbours_there_Å": "O 1.76, O 1.79, O 1.81, O 1.95, O 2.03", "guest_moves_Å": 3.6, "film's_largest_move_Å": 1.7, "lesser_sites_passed": 6}, {"top_eV": 2.3, "neighbours_at_the_top_Å": "O 1.75, O 1.75, O 1.80, O 1.94, O 2.52, O 2.59", "next_site_eV": 0.75, "neighbours_there_Å": "O 1.74, O 1.76, O 1.76, O 1.81", "guest_moves_Å": 3.5, "film's_largest_move_Å": 1.2, "lesser_sites_passed": 5}, {"top_eV": 2.04, "neighbours_at_the_top_Å": "O 1.70, O 1.77, O 1.78, O 2.05, O 2.32", "next_site_eV": 0.22, "neighbours_there_Å": "O 1.77, O 1.81, O 1.83, O 1.88, O 2.01", "guest_moves_Å": 3.5, "film's_largest_move_Å": 1.8, "lesser_sites_passed": 3}, {"top_eV": 2.24, "neighbours_at_the_top_Å": "O 1.92, O 1.92, O 1.97, O 2.04, O 2.30", "next_site_eV": 1.46, "neighbours_there_Å": "O 1.77, O 1.82, O 1.93, O 2.00, O 2.04, O 2.31", "guest_moves_Å": 2.1, "film's_largest_move_Å": 0.8, "lesser_sites_passed": 1}, {"top_eV": 2.22, "neighbours_at_the_top_Å": "O 1.76, O 1.76, O 1.83, O 1.89, O 2.08, In 2.56", "next_site_eV": 1.34, "neighbours_there_Å": "O 1.78, O 1.80, O 1.85, O 1.94, O 2.03, O 2.53", "guest_moves_Å": 0.6, "film's_largest_move_Å": 2.7, "lesser_sites_passed": 1}, {"top_eV": 2.12, "neighbours_at_the_top_Å": "O 1.74, O 1.76, O 1.78, O 1.89", "next_site_eV": 0.92, "neighbours_there_Å": "O 1.78, O 1.79, O 1.92, O 1.92, O 2.16, O 2.22", "guest_moves_Å": 2.1, "film's_largest_move_Å": 0.6, "lesser_sites_passed": 1}], "film's_bonds_changed_at_the_end": {"broken": {"In–O": 5}, "made": {"In–O": 2}}, "lasting_change_in_the_film_eV": 0.0}}}, "doubts": ["Some of these results are doubtful; see the notes after them."], "notes_on_the_results": {"doubts": ["At the lowest site in cell 1, in r²SCAN, r²SCAN+rVV10, PBEsol, HSE06 and DD-PBE0, an electron lies in the film, away from the guest.", "At the lowest site in cell 1, the state in r²SCAN, r²SCAN+rVV10, PBEsol, HSE06 and DD-PBE0 has a moment of about 1 μB, but the structure was found with 3.", "At the lowest site in cell 1, the program questions the state or energy in PBEsol (changed_orbitals).", "At the lowest site in cell 1, the program questions the state or energy in HSE06 and DD-PBE0 (gap_may_close).", "At the highest top in cell 1, in r²SCAN, r²SCAN+rVV10, PBEsol, HSE06 and DD-PBE0, an electron lies in the film, away from the guest.", "At the highest top in cell 1, the state in r²SCAN, r²SCAN+rVV10 and PBEsol has a moment of about 1 μB, but the structure was found with 3.", "At the highest top in cell 1, the program questions the state or energy in PBEsol (changed_orbitals).", "At the highest top in cell 1, the program questions the state or energy in HSE06 and DD-PBE0 (gap_may_close).", "The search in cell 1 was still finding lower chains or sites near its end."]}, "run_times": ["further relaxations at one charge, in r²SCAN at the searches' cutoff, in our DFT code (106 atoms): 154 s on one H100.", "a stretch of the search for hops, in r²SCAN at the searches' cutoff, in our DFT code, 3 runs (106 atoms): 932 to 1,320 s each on one H100.", "searches for saddles and their ends with a learned potential, and not DFT, 2 runs (106 atoms): 393 to 435 s each on one shared H100.", "saddles from proposed paths, in r²SCAN at the searches' cutoff, in our DFT code (106 atoms): 770 s on one H100.", "bands that could complete a lower chain, in r²SCAN at the searches' cutoff, in our DFT code (106 atoms): 89 s on one H100.", "single points in r²SCAN, with the search for lower states, in our DFT code, 3 runs (105 to 106 atoms): 744 to 1,283 s each on 8 vCPUs (AMD EPYC 9755).", "single points in r²SCAN, then r²SCAN+rVV10, then PBEsol, with the search for lower states, in our DFT code, 3 runs (106 atoms): 242 to 315 s each on 8 vCPUs (AMD EPYC 9755).", "single points in HSE06, then DD-PBE0, with the search for lower states, in our DFT code, 3 runs (106 atoms): 33 to 45 s each on one H100.", "relaxations of the film with the guest taken out, in r²SCAN at the searches' cutoff, in our DFT code (105 atoms): 315 s on 4 vCPUs (AMD EPYC 9755)."]}